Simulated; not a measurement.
{"formula": "Y3Sc2Al3O12", "space_group": "Ia-3d", "property": "the band gap in LAK, TASK, mTASK or HLE17, semilocal stand-ins for a hybrid", "method": {"name": "a meta-GGA made for gaps, starting from the crystal as relaxed in r²SCAN", "program": "VASP 6.6.1", "settings": {"functional": "HLE17"}, "run_in": "HLE17", "in_general": "Each meta-GGA is self-consistent on the ground state's structure and magnetic order, without spin–orbit coupling. Against measured gaps, our mean signed errors for s–p semiconductors and for insulators over 4.5 eV were: TASK +0.1 and −0.5 eV, mTASK +0.4 and +0.5, LAK −0.2 and −2.4, HLE17 −0.3 and −1.7, and r²SCAN −0.6 and −2.5. All were low for oxides with empty d shells, and TASK averaged −0.7 in oxides and fluorides. VASP gives the levels, and our own scripts find the band edges. Any check in GPAW calls Libxc through a wrapper of our own for LAK and HLE17, and makes some of its PAW files afresh.", "caveats": ["HLE17's authors scaled its exchange and correlation empirically, partly to match semiconductors' measured band gaps, and this crystal may have been among those used."]}, "structure": {"cell": {"a": 12.333}, "sites": [["Y", "24c", 0.125, 0, 0.25], ["Sc", "16a", 0, 0, 0], ["Al", "24d", 0.375, 0, 0.25], ["O", "96h", 0.0315, 0.0568, 0.6568]], "relaxed_in": "r²SCAN", "starting_structure": "a calculated one from the Materials Project"}, "values": {"band_gap_in_HLE17_in_eV": 5.2, "excess_of_the_least_direct_gap_over_the_band_gap_in_HLE17_in_eV": 0}, "notes_on_the_results": {"notes": ["Band gap in HLE17, by VASP, on the structure that r²SCAN gave: 5.20 eV, direct, at Γ.", "Band gap in r²SCAN itself, by our DFT code in the ground state: 4.96 eV, direct, at Γ."]}, "run_times": {"this_calculation": ["VASP, HLE17 ground state and band-edge search (80 atoms, 3×3×3 k-mesh): 53 min on 16 vCPUs (AMD EPYC)."]}}